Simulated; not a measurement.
{"formula": "Hf2FePdCu2Al2", "space_group": "P-4m2", "property": "electric field gradients and quadrupole couplings", "method": {"name": "r²SCAN", "program": "our DFT code", "known_error": "In our tests on 74 crystals, none a known magnet or with a U, 83 quadrupole couplings lay typically 10% from the measured ones, but small ones can be far off, and in four salts with nearly degenerate d orbitals Fe's Mössbauer splittings were mostly 1.6 to 3 times too large."}, "notes": ["The gradients are for atoms at rest. Vzz is the tensor's principal value of largest size. A coupling is the size of eQVzz/h, for the isotope's tabulated quadrupole moment Q (Stone, IAEA, INDC(NDS)-0833, 2021). A site's number counts its element's sites in the structure's order.", "Spin–orbit coupling is left out, which can move the gradients at and beside Hf. In our tests it moved some heavy elements' by next to nothing, and Bi's in Bi₂Se₃ by over half.", "The gradient at Pd is what is left of large parts that cancel. In our repeats of gradients over 0.3 × 10²¹ V/m² that passed our other checks, our DFT code's and VASP's sizes differed by over a quarter at 3 of 36 sites of Pd and 12 of 55 of Pt.", "The gradients are those of the magnetic state, whose order, uneven filling of the orbitals or slight distortion can give a site a gradient or an asymmetry that the structure's symmetry forbids. Where it makes a site's atoms differ, the largest is given. An NQR line leaves out the hyperfine field of that order, which would split it.", "The remaining notes are on the crystal's structure and ground state.", "r²SCAN puts the magnetic metals Cr, Fe and Co too low in energy beside many of their compounds, so one that has been made can seem unstable, most of all where that element is among its competing phases.", "r²SCAN can give a metal moments that are too large, or that the real one lacks, and can choose the wrong order."], "caution": "Some of these results are doubtful; see the notes after them.", "structure": {"cell": {"a": 4.384, "c": 6.248}, "sites": [["Hf", "2g", 0, 0.5, 0.244], ["Fe", "1a", 0, 0, 0], ["Pd", "1c", 0.5, 0.5, 0.5], ["Cu", "1b", 0.5, 0.5, 0], ["Cu", "1d", 0, 0, 0.5], ["Al", "2g", 0, 0.5, 0.7609]], "relaxed_in": "r²SCAN", "starting_structure": "a calculated one from the Open Quantum Materials Database"}, "values": {"sites": {"Hf": {"Vzz_1e21_V_per_m2": -1.23, "asymmetry": 0.08, "isotope": "177Hf", "quadrupole_coupling_size_MHz": 100.0, "highest_NQR_line_MHz": 21.4}, "Fe": {"Vzz_1e21_V_per_m2": 0.32, "asymmetry": 0.0}, "Pd": {"Vzz_1e21_V_per_m2": -1.01, "asymmetry": 0.0, "isotope": "105Pd", "quadrupole_coupling_size_MHz": 16.1, "highest_NQR_line_MHz": 4.83}, "Cu1": {"Vzz_1e21_V_per_m2": 1.14, "asymmetry": 0.0, "Vzz_axis": "along c", "isotope": "63Cu", "quadrupole_coupling_size_MHz": 6.08, "highest_NQR_line_MHz": 3.04}, "Cu2": {"Vzz_1e21_V_per_m2": -0.96, "asymmetry": 0.0, "Vzz_axis": "along c", "isotope": "63Cu", "quadrupole_coupling_size_MHz": 5.09, "highest_NQR_line_MHz": 2.54}, "Al": {"Vzz_1e21_V_per_m2": -0.42, "asymmetry": 0.53, "isotope": "27Al", "quadrupole_coupling_size_MHz": 1.5, "highest_NQR_line_MHz": 0.428}}}, "ground_state": {"method": "r²SCAN", "program": "our DFT code", "energy_above_hull_meV_per_atom": 58, "magnetic_order": "antiferromagnetic"}, "notes_on_the_results": {"notes": ["By Löwdin's projections, Cu1's d orbitals hold 9.65 electrons, and dxy + dx²−y² − (dxz + dyz)/2 − dz² is −0.01, with z along the axis of Vzz; Cu2's d orbitals hold 9.68 electrons, and dxy + dx²−y² − (dxz + dyz)/2 − dz² is +0.01, with z along the axis of Vzz. These counts move charge from anions to cations, so they compare only between sites with like neighbours, and to about 0.03 electron. A positive imbalance makes Vzz more positive, but uneven p orbitals, which aren't counted, often outweigh it.", "At Hf, Fe, Pd and Al, a coarser mesh of k-points may change the gradient by up to a quarter, or by 0.04 × 10²¹ V/m² where it is small."]}, "run_times": {"this_property": ["Our DFT code, r²SCAN single point with electric field gradients, 2 runs (16 atoms, spin-polarised): 27 s (360 k-points) and 49 s (768 k-points) on 16 vCPUs (AMD EPYC).", "Our DFT code, r²SCAN single point (16 atoms, 360 k-points, spin-polarised): 47 s on 16 vCPUs (AMD EPYC).", "Together these used 33 vCPU-minutes."]}}